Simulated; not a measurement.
{"formula": "Np3S5", "space_group": "Pnma", "property": "band gap", "method": {"name": "HSE06, without phonons or spin–orbit coupling", "program": "dft", "known_error": "We have no test on such magnets, and in our tests on four magnetic dioxides of actinides HSE06 missed the measured gap by 0.3 eV on average."}, "notes": ["HSE06 with spin–orbit coupling isn't set up here for magnets.", "Spin–orbit coupling, which is left out, splits a partly filled f shell, and may change this gap markedly.", "The remaining notes are on the crystal's structure and ground state.", "A partly filled 5f shell has several states in r²SCAN, and a calculation can end in one that is up to 0.1 eV per atom above the lowest, with another gap and another ranking of the magnetic orders.", "The ground state's moments on neptunium are the spins alone, without the orbital moments that spin–orbit coupling brings. The real moments on neptunium, and their order, may be quite different, or they may vanish.", "r²SCAN puts the filled 5f levels of neptunium too high and the empty ones too low, so the real gap may be much wider than r²SCAN's.", "The ground state's band edges weren't searched for again with spin–orbit coupling, so its gap with that may be too wide. The ground state's two gaps alone don't show whether spin–orbit coupling has inverted the bands.", "r²SCAN can choose the wrong magnetic order, or give one to a crystal that really has none."], "caution": "The crystal's structure or ground state is in some doubt; see the notes after the results.", "structure": {"cell": {"a": 11.858, "b": 8.094, "c": 7.486}, "sites": [["Np", "4c", 0.0052, 0.25, 0.06], ["Np", "8d", 0.1761, 0.0026, 0.522], ["S", "4c", 0.0012, 0.25, 0.4563], ["S", "4c", 0.1883, 0.25, 0.8341], ["S", "4c", 0.2877, 0.25, 0.3081], ["S", "8d", 0.0967, 0.5373, 0.1665]], "relaxed_in": "r²SCAN", "starting_structure": "a measured one from the Crystallography Open Database"}, "values": {"band_gap_eV": 1.15, "gap_type": "direct", "valence_top_at": "Γ", "conduction_bottom_at": "Γ", "least_direct_gap_eV": 1.15, "band_gap_with_spin_orbit_eV": null}, "ground_state": {"method": "r²SCAN", "program": "dft", "energy_above_hull_meV_per_atom": 0, "band_gap_eV": 0.33, "band_gap_with_spin_orbit_eV": 0.2, "magnetic_order": "ferromagnetic", "kind_of_order_is_decided_in_this_method": false}, "notes_on_the_results": {"notes": ["Both edges belong to the majority spin.", "The remaining notes are on the crystal's structure and ground state.", "The magnetic order is undecided, since the runs disagree on how the lowest states rank.", "The magnetic order is in doubt, since the runs that ranked the orders may have filled the orbitals differently."]}, "run_times": {"this_property": ["HSE06 single point with band energies, 2 runs (32 atoms, 12 k-points, bands at 6 k-points, spin-polarised): 17 to 23 min each on 32 vCPUs (AMD EPYC).", "PBEsol+U single point, with its SCF unconverged (32 atoms, 4 k-points, spin-polarised): 3.1 min on 4 vCPUs (AMD EPYC).", "PBEsol+U single point, 2 runs (32 atoms, 4 k-points, spin-polarised): 64 s to 14 min each on 4 vCPUs (AMD EPYC).", "PBEsol+U search for the lowest filling of the orbitals (32 atoms, 4 k-points, spin-polarised, light settings): 18 min on 4 vCPUs (AMD EPYC).", "Together these used 24 vCPU-hours."]}}